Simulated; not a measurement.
{"formula": "Ca2H3Br", "space_group": "P-3m1", "property": "electronic permittivity and Born charges", "method": {"name": "HSE06 perturbation theory, with the ions held, on the structure from r²SCAN", "program": "dft", "known_error": "In our tests of HSE06 on 19 crystals without moments, the electronic permittivity was typically 2% from the measured one, and at worst 35% too low."}, "notes": ["The indices and the reflectance, at normal incidence, hold well below the gap and above the vibrations, and the polarisability is by Clausius and Mossotti's relation. A single permittivity is a mean over directions, and the single index and the reflectance follow from the mean electronic permittivity. The principal indices are listed lowest first, and the birefringence is their spread.", "Tensors have x along a and y in the plane of a and b, and a Born tensor is that of the atom at its site's listed position, with a row for each direction of the field. An element's sites are numbered in the structure's order.", "The structure's stability wasn't tested in HSE06.", "The remaining notes are on the crystal's structure and ground state.", "The gap in r²SCAN is typically 20 to 30% too narrow, by our tests."], "values": {"electronic_permittivity": 4.24, "refractive_index": 2.06, "principal_refractive_indices": [1.997, 2.091, 2.091], "birefringence": 0.094, "reflectance_below_the_gap": 0.12, "electronic_polarisability_Å3_per_formula_unit": 11.2, "electronic_permittivity_tensor": [[4.37, 0, 0], [0, 4.37, 0], [0, 0, 3.99]], "born_charges_e": [{"site": "Ca", "mean": 2.25, "tensor": [[2.31, 0, 0], [0, 2.31, 0], [0, 0, 2.11]]}, {"site": "H1", "mean": -1.17, "tensor": [[-1.3, 0, 0], [0, -1.3, 0], [0, 0, -0.91]]}, {"site": "H2", "mean": -1.02, "tensor": [[-1.08, 0, 0], [0, -1.08, 0], [0, 0, -0.88]]}, {"site": "Br", "mean": -1.29, "tensor": [[-1.16, 0, 0], [0, -1.16, 0], [0, 0, -1.54]]}]}, "structure": {"cell": {"a": 3.894, "c": 6.855}, "sites": [["Ca", "2d", "1/3", "2/3", 0.185], ["H", "1a", 0, 0, 0], ["H", "2d", "1/3", "2/3", 0.8512], ["Br", "1b", 0, 0, 0.5]], "relaxed_in": "r²SCAN", "starting_structure": "a calculated one from the Materials Project"}, "ground_state": {"method": "r²SCAN", "program": "dft", "energy_above_hull_meV_per_atom": 14, "magnetic_order": "none"}, "run_times": {"this_property": ["HSE06 single point (6 atoms, 75 k-points): 4 s on 16 vCPUs (Intel Xeon).", "HSE06 DFPT permittivity and Born charges with their ground state (6 atoms, 75 k-points, 864-point k-mesh for the field's response in a reduced basis, 1,176-point k-mesh for the sum of the electric susceptibility, 18-point k-mesh for the exact exchange in that response): 8.2 min on 16 vCPUs (Intel Xeon).", "Together these used 2.2 vCPU-hours."]}}